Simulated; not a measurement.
{"material": "GaN with Cr on 4.17% of the cation sites, stress-free", "series": ["GaN with 2 X on cation sites, in a cell of 48 formula units, stress-free: the element X changes", "GaN with n Cr on cation sites, in a cell of 48 formula units, stress-free: the number n changes"], "method": "Plane-wave PAW DFT in our DFT code, with static nuclei, in a neutral periodic cell of 48 formula units, Ga46Cr2N48. Structures were searched with the learned potential PET-MAD, which also proposed the steps, and relaxed on r²SCAN+rVV10's forces at the k-point (¼, ¼, ¼). Values in r²SCAN, PBEsol and LDA are each relaxed again in that functional, on its own lattice, and HSE06's are single points on the r²SCAN+rVV10 structures. Energies, gaps and charges are taken on four k-points that include Γ, after a search for lower electronic states, which also tries spin in the main method, and in the others if the gap is narrow. A gap is between the last filled and the first empty level there, a defect's included. The smooth cutoff is centred at 570 eV, or 510 eV in HSE06. The cell's size and c/a are free, and it keeps its hexagonal shape. The cations are in one fixed quasi-random arrangement. The moments of Cr start high and parallel, and there is no Hubbard U. The search for lower states seldom changes that order, though opposed moments can lie lower, and by unlike amounts in different structures. Coordinations are Hoppe's effective ones, with their weighted bond lengths. The dopants' and vacancies' sites aren't searched again in the reversed state, so it can differ in energy. Uniform reversal is a climbing elastic band on which the columns of atoms along c are held in step. The atoms are otherwise free. A barrier is its top over the starting state. That top wasn't tested for a second unstable direction, so a lower way may lie beside it. The polarisation is half the charge that a reversal moves along c, by Berry phases. Those phases, and the images' and the reversed state's energies, are at (¼, ¼, ¼). The steepest slope is the field along c at which the band's own path would run downhill throughout. Nothing is relaxed in a field, so it only estimates the intrinsic coercive field. Real films switch by nuclei and moving walls, at lower fields. The free path holds no atoms, and its barrier depends on the cell's size. It was searched with PET-MAD, on which its way between the saddles rests. The other methods have only the saddle that is highest in the main one.", "known_errors": ["The checks against measurements give mean differences, for r²SCAN+rVV10 unless another method is named. Our marks were set beforehand. A value's is in brackets, and changes between compositions or stresses have to be within 50% of their size, with 80% going the right way.", "The polarisation, against the remanent one of AlScN, AlBN, AlYN, AlGdN, GaScN and ZnMgO films: 7% off on 15 values (mark 10%); the changes are 37% off; 6 of 6 go the right way. This met our marks.", "The steepest slope of a uniform reversal's energy against its polarisation, in stress-free cells, against alloy films' coercive fields: 4.0 times as large on 9 values (mark 50%). This missed our marks. In clamped AlScN it's 6 times. Films switch by nuclei and moving walls.", "That slope's relative changes, against those of coercive fields: the changes are 39% off; 12 of 14 go the right way. This met our marks.", "Barriers have no measured values. Other dopants weren't checked, nor the effects of vacancies.", "VASP's r²SCAN+rVV10 differs by 1% on 6 barriers (of 228 meV per formula unit on average).", "In undoped crystals, on 24 barriers (of 409 meV per formula unit on average), the differences from the RPA are 3% for r²SCAN+rVV10, 4% for r²SCAN, 8% for PBEsol, 4% for LDA and 2% for HSE06.", "The free path is searched twice, the second time harder, and the lower sound one is kept. ", "Our DFT code warns that the Berry phases' mesh is coarse, but 2×2×4 k-points changed 7 polarisations by 0.2% at most.", "Another quasi-random arrangement of the dopants changed 12 uniform barriers by 4% on average, and 19 meV per formula unit at most."], "starting_state": {"r²SCAN+rVV10": {"a_A": 3.184, "c_A": 5.165, "c_over_a": 1.622, "mean_u": 0.3777, "least_and_most_buckling_of_a_column_A": [0.62, 0.64], "volume_per_cation_site_A3": 22.66, "by_element": {"Ga": {"coordination": 4.0, "bond_A": 1.944, "bader_charge_e": 1.67}, "Cr": {"coordination": 4.0, "bond_A": 1.966, "bader_charge_e": 1.6}, "N": {"coordination": 4.0, "bond_A": 1.945, "bader_charge_e": -1.66}}, "moment_muB": 6.0}, "gap_eV": {"r²SCAN+rVV10": 0.59, "HSE06": 1.96}}, "uniform_reversal": {"by the layered hexagonal structure": {"motion": "Each buckled layer flattens, and buckles the other way.", "barrier_meV_per_formula_unit": {"r²SCAN+rVV10": 446.2, "r²SCAN": 452.5, "PBEsol": 428.5, "LDA": 445.3, "HSE06": 447.7}, "no_polarisation": {"r²SCAN+rVV10": "The Berry phase's branch couldn't be followed from one image to the next.", "r²SCAN": "The Berry phase's branch couldn't be followed from one image to the next.", "PBEsol": "The gap falls under 0.15 eV on this route.", "LDA": "The gap falls under 0.15 eV on this route."}, "reversed_state's_energy_meV_per_formula_unit": {"r²SCAN+rVV10": 0.0, "r²SCAN": 0.0, "PBEsol": 0.0, "LDA": 0.0}, "r²SCAN+rVV10": {"images": {"energy_meV_per_formula_unit": [0.0, 18.7, 72.2, 161.2, 282.2, 398.5, 446.8, 398.3, 281.6, 160.8, 72.0, 18.6, 0.0], "largest_force_left_eV_per_A": 0.06}}, "top": {"r²SCAN+rVV10": {"a_A": 3.312, "c_A": 4.666, "c_over_a": 1.409, "mean_u": 0.5, "least_and_most_buckling_of_a_column_A": [0.0, 0.0], "volume_per_cation_site_A3": 22.16, "by_element": {"Ga": {"coordination": 3.6, "bond_A": 1.941, "bader_charge_e": 1.71}, "Cr": {"coordination": 4.7, "bond_A": 2.026, "bader_charge_e": 1.62}, "N": {"coordination": 3.6, "bond_A": 1.944, "bader_charge_e": -1.7}}, "moment_muB": 6.0}, "gap_eV": {"r²SCAN+rVV10": 1.09, "HSE06": 2.48}}}}, "lowest_free_path_found": {"search": "PET-MAD relaxed 10 paths, towards 1 reversed state. The one that was kept, by its r²SCAN+rVV10 top, began as the route by the layered hexagonal structure, taken by single columns. It has 22 high summits in PET-MAD, of which r²SCAN+rVV10 refined 5.", "barrier_meV_per_formula_unit": {"r²SCAN+rVV10": 112.3, "r²SCAN": 106.2, "PBEsol": 106.1, "LDA": 113.4, "HSE06": 102.4}, "r²SCAN+rVV10": {"barrier_eV_per_cell": 5.39, "barrier_over_the_lowest_uniform_one": 0.25, "columns_at_the_top": {"under a fifth of the way": 10, "on their way": 1, "over four fifths of the way": 13}}, "top": {"r²SCAN+rVV10": {"a_A": 3.197, "c_A": 5.246, "c_over_a": 1.641, "mean_u": 0.5164, "least_and_most_buckling_of_a_column_A": [-0.67, 0.68], "volume_per_cation_site_A3": 23.22, "by_element": {"Ga": {"coordination": 3.9, "bond_A": 1.94, "bader_charge_e": 1.67}, "Cr": {"coordination": 4.0, "bond_A": 1.972, "bader_charge_e": 1.59}, "N": {"coordination": 3.9, "bond_A": 1.941, "bader_charge_e": -1.67}}, "moment_muB": 6.0}, "gap_eV": {"r²SCAN+rVV10": 0.69, "HSE06": 2.08}}}, "changes": {"from": "GaN, stress-free", "the barrier to uniform reversal by the layered hexagonal structure, in meV per formula unit": {"r²SCAN+rVV10": -44.0, "r²SCAN": -42.9, "PBEsol": -39.6, "LDA": -41.7, "HSE06": -42.0, "methods_agree_on_the_sign": "yes"}, "the barrier on the lowest free path found, in meV per formula unit": {"r²SCAN+rVV10": -13.9, "r²SCAN": -13.8, "PBEsol": -12.4, "LDA": -13.2, "HSE06": -14.0, "methods_agree_on_the_sign": "yes"}}, "r²SCAN+rVV10_structure_at_the_top_by_the_layered_hexagonal_structure": {"cell_A": [[9.935, 0.0, 0.0], [0.0, 11.472, 0.0], [0.0, 0.0, 9.332]], "fractional_positions": {"Ga": "0.0019 0.0005 0.9674; 0.1686 0.2489 0.9680; 0.0016 0.1677 0.2187; 0.1656 0.4168 0.2187; 0.9978 0.0001 0.4714; 0.1675 0.2515 0.4708; 0.0005 0.1671 0.7201; 0.1662 0.4167 0.7202; 0.9995 0.4996 0.9687; 0.1677 0.7507 0.9671; 0.0022 0.6665 0.2175; 0.1653 0.9151 0.2272; 0.9983 0.4989 0.4702; 0.1643 0.7453 0.4717; 0.9981 0.6662 0.7215; 0.1654 0.9153 0.7120; 0.3327 0.9995 0.9691; 0.4990 0.2486 0.9676; 0.3335 0.1662 0.2280; 0.4960 0.4134 0.2176; 0.5040 0.2533 0.4711; 0.3350 0.1666 0.7104; 0.5010 0.4180 0.7213; 0.3327 0.4999 0.9671; 0.4999 0.7511 0.9785; 0.3317 0.6653 0.2187; 0.4993 0.9179 0.2283; 0.3332 0.4999 0.4718; 0.5006 0.7487 0.4605; 0.3352 0.6670 0.7202; 0.5000 0.9155 0.7103; 0.6648 0.9997 0.9687; 0.8338 0.2500 0.9687; 0.6668 0.1667 0.2171; 0.8325 0.4152 0.2180; 0.6682 0.0013 0.4701; 0.8344 0.2499 0.4701; 0.6672 0.1667 0.7217; 0.8313 0.4178 0.7208; 0.6650 0.5001 0.9783; 0.8346 0.7514 0.9769; 0.8357 0.9214 0.2173; 0.6665 0.5005 0.4606; 0.8347 0.7515 0.4617; 0.6672 0.6672 0.7196; 0.8323 0.9160 0.7217", "Cr": "0.3294 0.9996 0.4697; 0.6706 0.6672 0.2191", "N": "0.0021 0.0025 0.2184; 0.1677 0.2504 0.2203; 0.0015 0.1667 0.4714; 0.1657 0.4177 0.4695; 0.9996 0.9999 0.7203; 0.1679 0.2499 0.7186; 0.0009 0.1673 0.9674; 0.1665 0.4158 0.9694; 0.9985 0.5000 0.2175; 0.1674 0.7492 0.2173; 0.9979 0.6642 0.4705; 0.1593 0.9099 0.4695; 0.9991 0.4993 0.7214; 0.1663 0.7488 0.7216; 0.0004 0.6668 0.9684; 0.1687 0.9174 0.9691; 0.3311 0.9998 0.2394; 0.4993 0.2480 0.2166; 0.3385 0.1722 0.4708; 0.5007 0.4187 0.4722; 0.3322 0.9990 0.6995; 0.5013 0.2506 0.7221; 0.3333 0.1634 0.9682; 0.4987 0.4161 0.9667; 0.3321 0.4994 0.2198; 0.4962 0.7502 0.2201; 0.3333 0.6665 0.4719; 0.5036 0.9164 0.4687; 0.3328 0.4999 0.7192; 0.5030 0.7491 0.7190; 0.3343 0.6665 0.9670; 0.4969 0.9175 0.9698; 0.6666 0.0001 0.2170; 0.8343 0.2490 0.2193; 0.6678 0.1673 0.4690; 0.8322 0.4163 0.4686; 0.6657 0.0001 0.7217; 0.8334 0.2508 0.7194; 0.6671 0.1667 0.9697; 0.8320 0.4167 0.9703; 0.6615 0.4946 0.2180; 0.8408 0.7567 0.2193; 0.6689 0.6670 0.4495; 0.8326 0.9175 0.4715; 0.6667 0.5033 0.7208; 0.8313 0.7492 0.7196; 0.6678 0.6677 0.9894; 0.8337 0.9179 0.9673"}}, "run_times": ["one route's r²SCAN+rVV10 relaxations and elastic bands in our DFT code, with starts and steps from PET-MAD (96 atoms): 6,903 s on 8 vCPUs (AMD EPYC 9755).", "a search for paths with PET-MAD, and its r²SCAN+rVV10 saddles in our DFT code, 2 runs (96 atoms): 3,867 to 7,449 s each on 16 vCPUs (AMD EPYC 9755, Intel Xeon Platinum 8488C).", "r²SCAN+rVV10 single points in our DFT code, with a search for lower electronic states and Bader charges (96 atoms): 2,188 s on 8 vCPUs (AMD EPYC 9755).", "the phases, bands and saddle relaxed again in r²SCAN, in our DFT code, with steps from PET-MAD (96 atoms): 1,777 s on 8 vCPUs (AMD EPYC 9755).", "r²SCAN single points in our DFT code, with a search for lower electronic states (96 atoms): 2,001 s on 8 vCPUs (AMD EPYC 9755).", "the phases, bands and saddle relaxed again in PBEsol, in our DFT code, with steps from PET-MAD (96 atoms): 2,728 s on 8 vCPUs (AMD EPYC 9755).", "PBEsol single points in our DFT code, with a search for lower electronic states (96 atoms): 756 s on 8 vCPUs (AMD EPYC 9755).", "the phases, bands and saddle relaxed again in LDA, in our DFT code, with steps from PET-MAD (96 atoms): 2,278 s on 8 vCPUs (AMD EPYC 9755).", "LDA single points in our DFT code, with a search for lower electronic states (96 atoms): 719 s on 8 vCPUs (AMD EPYC 9755).", "HSE06 single points in our DFT code, with a search for lower electronic states (96 atoms): 153 s on one H100.", "r²SCAN+rVV10 single points in our DFT code, with a search for lower electronic states and Berry phases (96 atoms): 3,650 s on 8 vCPUs (AMD EPYC 9755).", "r²SCAN single points in our DFT code, with a search for lower electronic states and Berry phases (96 atoms): 3,022 s on 8 vCPUs (AMD EPYC 9755).", "PBEsol single points in our DFT code, with a search for lower electronic states and Berry phases (96 atoms): 1,404 s on 8 vCPUs (AMD EPYC 9755).", "LDA single points in our DFT code, with a search for lower electronic states and Berry phases (96 atoms): 1,159 s on 8 vCPUs (AMD EPYC 9755)."]}